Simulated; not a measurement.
{"material": "amorphous HfMgO₃ on monolayer MoTe₂", "family": "amorphous insulators on monolayer channels", "design": {"channel": "MoTe2", "host": "Hf", "guest": "Mg", "share": 0.5, "nitrogen": 0}, "what": "one periodic stack of amorphous HfMgO₃ and monolayer MoTe₂, with two interfaces", "formula": "Hf30Mg30Mo12H8O94Te24", "method": "A stack is periodic, with one perfect trigonal prismatic sheet of 12 formula units between the two faces of a film of the insulator. The film was melted and quenched alone by the learned potential PET-MAD, with every mass set to 25 u, and four hydrogens on each face, which extra anions balance (two H₂O in an oxide). Restraints kept it within 21 Å, the anions apart, and each hydrogen on an anion near its face. That potential, with D3's dispersion, laid the sheet on the film and set the stack's height. Then r²SCAN+rVV10 relaxed its atoms for up to about eight steps at Γ, and r²SCAN at one other k-point lined up the sheet and the film's middle by the potentials at their atoms. The insulator's edges are medians over 6 cells of the glass alone, which PET-MAD quenched and r²SCAN relaxed. They are from PBE0 with 1/ε∞ of exact exchange, in one snapshot of PET-MAD's zero-point and 300 K vibrations. The sheet is cut from the 2H crystal, as r²SCAN+rVV10 relaxes that. Its edges are the free sheet's in HSE06, each moved as spin–orbit coupling moves r²SCAN's. The code is our DFT code, but for the crystal, the spin–orbit shifts and the glass's ε∞, which are VASP's.", "check_against_measurements": {"summary": "This method failed its check, against 20 barriers for holes by photoemission on MoS₂ and WS₂ of one or more layers. A change of insulator was 1.31 eV off (root mean square), where 0.5 was allowed and predicting no change gives 1.28. The values were 1.0 eV off, and the worst, one each of TiO₂ and ZnO, 2.5 eV. Three changes of channel on silica were 0.95 eV off, against 0.57. Six conduction edges by internal photoemission were from 0.4 eV too low to 1.4 eV too high. These figures are from before hydrogen was tethered to the anions in the melt. The channel's gap, which the barrier for electrons subtracts, is unchecked, as are the density, the permittivity and the bonds.", "properties": {}}, "caveats": ["The barriers rest on the dipoles of the film's faces, which the potential and the assumed amount of hydrogen set, and the standard errors leave that out. The potential feels no long-range field, and nothing keeps a film unpolarised. So a stack's barriers are for the film's middle, between faces whose own can differ by 2 eV. An insulator that is grown on a sheet may meet it quite differently, and its screening of the sheet's gap isn't included.", "A stack has a gap if r²SCAN gives it over 0.3 eV at its one k-point. The others are averaged in, and the mean is unsound if they are the majority.", "By our own rule, a cell is partly crystallised if its cations' strongest Bragg peak is over half a perfect crystal's. Glassy ones have 0.15 to 0.4 of it, and some lie between.", "The hybrid's gaps of these glasses can miss those of real films by about 2 eV either way. Silica's is 9.9 eV against a measured 8.9 (Afanas'ev and Stesmans, 2000).", "The quick quench leaves defects in some films, such as molecules of water, or silicon with under four anions."], "this_stack": {"electron_barrier_ev": 2.7, "hole_barrier_ev": 2.092, "r2scan_gap_at_one_k_point_ev": 1.527}, "mean_of_all_stacks": {"electron_barrier_ev": 2.432, "hole_barrier_ev": 2.361, "percent_with_a_gap": 100.0}, "partly_crystallised": false, "strongest_bragg_peak_of_the_cations": 0.216, "closest_pair_across_without_hydrogen": {"atoms": "Te–O", "angstrom": 3.4}, "hydrogens_on_no_anion": 0, "oxygens_with_two_or_more_hydrogens": 0, "quench_ps": 14.1, "structure_from_learned_potential": {"lattice_angstrom": [[12.271, 0.0, 0.0], [-6.135, 10.627, 0.0], [0.0, 0.0, 25.685]], "sites_fractional": [["Mo", 0.1861, 0.6937, 0.0686], ["Te", 0.8509, 0.3568, 0.9991], ["Te", 0.8529, 0.3562, 0.1394], ["Mo", 0.3522, 0.0238, 0.0692], ["Te", 0.018, 0.6902, 0.9988], ["Te", 0.0191, 0.6911, 0.1392], ["Mo", 0.1871, 0.1906, 0.0687], ["Te", 0.8513, 0.8563, 0.9994], ["Te", 0.8526, 0.858, 0.1391], ["Mo", 0.354, 0.5244, 0.069], ["Te", 0.0196, 0.1915, 0.9993], ["Te", 0.0206, 0.1917, 0.1373], ["Mo", 0.5187, 0.8565, 0.0692], ["Te", 0.188, 0.5262, 0.9993], ["Te", 0.1865, 0.5276, 0.1364], ["Mo", 0.5192, 0.3572, 0.0698], ["Te", 0.1852, 0.0227, 0.9986], ["Te", 0.1852, 0.0236, 0.1387], ["Mo", 0.6855, 0.6908, 0.0697], ["Te", 0.3535, 0.357, 0.9991], ["Te", 0.3518, 0.357, 0.1393], ["Mo", 0.8517, 0.0236, 0.0688], ["Te", 0.5199, 0.6905, 0.9992], ["Te", 0.5188, 0.6908, 0.1397], ["Mo", 0.6862, 0.1898, 0.0693], ["Te", 0.3536, 0.8585, 0.9989], ["Te", 0.3524, 0.8578, 0.1392], ["Mo", 0.853, 0.5237, 0.0696], ["Te", 0.5192, 0.1904, 0.9997], ["Te", 0.5193, 0.1899, 0.1392], ["Mo", 0.0186, 0.8572, 0.0691], ["Te", 0.6857, 0.5237, 0.9999], ["Te", 0.6863, 0.5239, 0.1395], ["Mo", 0.0186, 0.3584, 0.0683], ["Te", 0.6853, 0.023, 0.9992], ["Te", 0.685, 0.0227, 0.1391], ["Mg", 0.5397, 0.3095, 0.5742], ["Hf", 0.7838, 0.7519, 0.7131], ["O", 0.0302, 0.7806, 0.3201], ["O", 0.6563, 0.5103, 0.5653], ["O", 0.8292, 0.3353, 0.613], ["Hf", 0.8167, 0.8704, 0.573], ["O", 0.7065, 0.0383, 0.8232], ["O", 0.9895, 0.9887, 0.7901], ["O", 0.8366, 0.429, 0.5148], ["O", 0.9521, 0.5011, 0.6995], ["Hf", 0.275, 0.9669, 0.4612], ["O", 0.3586, 0.1424, 0.4359], ["O", 0.2832, 0.8813, 0.5274], ["Mg", 0.4205, 0.7593, 0.2909], ["Mg", 0.9419, 0.5933, 0.3403], ["Hf", 0.8784, 0.0549, 0.8007], ["O", 0.2072, 0.0117, 0.7227], ["O", 0.1838, 0.9007, 0.3972], ["Hf", 0.6288, 0.7284, 0.3291], ["O", 0.8204, 0.8818, 0.3269], ["Mg", 0.0372, 0.2057, 0.6062], ["O", 0.694, 0.9749, 0.5962], ["Mg", 0.7517, 0.3197, 0.3354], ["Mg", 0.2665, 0.2229, 0.5534], ["O", 0.3388, 0.0065, 0.3192], ["Hf", 0.7022, 0.1767, 0.7762], ["Mg", 0.4234, 0.3153, 0.4598], ["Mg", 0.8328, 0.3926, 0.4424], ["O", 0.1234, 0.9412, 0.503], ["O", 0.8519, 0.3255, 0.8083], ["O", 0.1917, 0.3249, 0.5672], ["O", 0.0699, 0.3685, 0.7322], ["O", 0.6671, 0.9778, 0.3995], ["O", 0.4599, 0.996, 0.435], ["O", 0.5428, 0.8128, 0.6695], ["O", 0.2975, 0.8045, 0.8657], ["O", 0.1172, 0.0907, 0.3547], ["O", 0.1312, 0.6456, 0.5745], ["O", 0.6295, 0.7284, 0.5723], ["O", 0.7265, 0.6094, 0.4569], ["O", 0.9659, 0.3527, 0.4309], ["Hf", 0.6484, 0.4815, 0.3944], ["Mg", 0.5028, 0.0349, 0.348], ["O", 0.3297, 0.1515, 0.602], ["O", 0.3618, 0.9404, 0.7662], ["Hf", 0.0069, 0.0104, 0.4876], ["O", 0.0808, 0.7468, 0.7899], ["Mg", 0.262, 0.1462, 0.6692], ["O", 0.5988, 0.622, 0.7136], ["O", 0.1369, 0.495, 0.5005], ["O", 0.6967, 0.6128, 0.3386], ["Mg", 0.5134, 0.4336, 0.6881], ["Mg", 0.787, 0.1626, 0.5684], ["Hf", 0.7965, 0.4683, 0.6512], ["O", 0.2582, 0.2111, 0.7957], ["Hf", 0.4269, 0.8974, 0.6968], ["O", 0.5435, 0.1837, 0.7777], ["O", 0.7794, 0.5774, 0.7078], ["Hf", 0.5816, 0.1673, 0.469], ["O", 0.1116, 0.6279, 0.3659], ["Hf", 0.36, 0.0061, 0.5909], ["O", 0.0639, 0.4101, 0.6294], ["Hf", 0.1365, 0.5053, 0.4133], ["Mg", 0.1088, 0.5389, 0.2932], ["O", 0.6057, 0.3604, 0.6467], ["O", 0.8475, 0.139, 0.7366], ["Mg", 0.2514, 0.4455, 0.6247], ["O", 0.4104, 0.2513, 0.7151], ["Hf", 0.0831, 0.7766, 0.5504], ["Hf", 0.0314, 0.3909, 0.8137], ["O", 0.1397, 0.4204, 0.3437], ["O", 0.2434, 0.7123, 0.2761], ["Hf", 0.8132, 0.1413, 0.4241], ["O", 0.165, 0.2351, 0.6731], ["O", 0.4037, 0.8431, 0.3559], ["Mg", 0.116, 0.1089, 0.8426], ["O", 0.8072, 0.8698, 0.6558], ["O", 0.1411, 0.4052, 0.2514], ["O", 0.059, 0.4192, 0.889], ["O", 0.8646, 0.1362, 0.253], ["O", 0.7204, 0.1416, 0.4955], ["O", 0.8735, 0.1472, 0.6408], ["O", 0.9233, 0.4308, 0.2997], ["Mg", 0.1361, 0.8505, 0.6846], ["O", 0.6602, 0.1318, 0.3065], ["O", 0.3254, 0.65, 0.428], ["O", 0.4641, 0.427, 0.4002], ["Hf", 0.5242, 0.8151, 0.5777], ["O", 0.9059, 0.5788, 0.5949], ["O", 0.4442, 0.0552, 0.6651], ["O", 0.282, 0.5819, 0.6735], ["Mg", 0.321, 0.6272, 0.5071], ["O", 0.4309, 0.5529, 0.4964], ["O", 0.4012, 0.8644, 0.6147], ["O", 0.9831, 0.0408, 0.5662], ["O", 0.7441, 0.8836, 0.7534], ["Hf", 0.7364, 0.9858, 0.6781], ["Hf", 0.4937, 0.8373, 0.424], ["O", 0.4859, 0.8209, 0.5026], ["O", 0.9425, 0.0521, 0.8775], ["O", 0.4407, 0.6095, 0.3082], ["Mg", 0.5558, 0.2221, 0.695], ["O", 0.5946, 0.3298, 0.3369], ["Mg", 0.2626, 0.6884, 0.6218], ["O", 0.1749, 0.8949, 0.6142], ["Mg", 0.5922, 0.8874, 0.7844], ["Hf", 0.3501, 0.1154, 0.7727], ["O", 0.0562, 0.236, 0.809], ["O", 0.8987, 0.7708, 0.5563], ["Mg", 0.9648, 0.2905, 0.2932], ["O", 0.9749, 0.1446, 0.451], ["Hf", 0.4398, 0.6323, 0.7108], ["Mg", 0.7483, 0.7771, 0.445], ["O", 0.3719, 0.6374, 0.5805], ["O", 0.9325, 0.8812, 0.4245], ["O", 0.6078, 0.0078, 0.7259], ["Hf", 0.2209, 0.8175, 0.3325], ["Hf", 0.9835, 0.9062, 0.3523], ["O", 0.3499, 0.4624, 0.7459], ["O", 0.9029, 0.1685, 0.3539], ["O", 0.4252, 0.7547, 0.7619], ["O", 0.6046, 0.8568, 0.2893], ["O", 0.8136, 0.4797, 0.3851], ["O", 0.2097, 0.3834, 0.4291], ["O", 0.2114, 0.0067, 0.8363], ["O", 0.9591, 0.2754, 0.5434], ["O", 0.4296, 0.4827, 0.6353], ["O", 0.4319, 0.3501, 0.5338], ["Hf", 0.5016, 0.5333, 0.5614], ["Mg", 0.7613, 0.0193, 0.3103], ["O", 0.6058, 0.3396, 0.4568], ["O", 0.5045, 0.1396, 0.5424], ["O", 0.1726, 0.1795, 0.4895], ["O", 0.8048, 0.9069, 0.4986], ["O", 0.9666, 0.796, 0.7166], ["O", 0.2285, 0.7551, 0.6983], ["Mg", 0.4069, 0.539, 0.4227], ["O", 0.9936, 0.6674, 0.4915], ["Hf", 0.8128, 0.5821, 0.5198], ["Hf", 0.1054, 0.3082, 0.4963], ["O", 0.7387, 0.2742, 0.7068], ["Mg", 0.0754, 0.9013, 0.7766], ["O", 0.1511, 0.5678, 0.7881], ["Mg", 0.2845, 0.4594, 0.3003], ["Hf", 0.2468, 0.7587, 0.7926], ["Mg", 0.0793, 0.2282, 0.383], ["Hf", 0.9895, 0.4605, 0.5625], ["O", 0.7105, 0.2259, 0.405], ["Hf", 0.9151, 0.3058, 0.6819], ["Mg", 0.2768, 0.0909, 0.3651], ["Mg", 0.9442, 0.6302, 0.7427], ["Mg", 0.1319, 0.5484, 0.7093], ["Hf", 0.197, 0.2992, 0.7458], ["O", 0.583, 0.7297, 0.4045], ["H", 0.6507, 0.1264, 0.2692], ["H", 0.1425, 0.4013, 0.214], ["H", 0.5495, 0.3323, 0.307], ["H", 0.8845, 0.1114, 0.2208], ["H", 0.2654, 0.7543, 0.8965], ["H", 0.2243, 0.9498, 0.858], ["H", 0.9955, 0.4, 0.915], ["H", 0.9267, 0.0931, 0.906]]}, "structure_after_r2scan": {"lattice_angstrom": [[12.271, 0.0, 0.0], [-6.135, 10.627, 0.0], [0.0, 0.0, 25.685]], "sites_fractional": [["Mo", 0.2191, 0.7488, 0.0681], ["Te", 0.883, 0.4118, 0.9985], ["Te", 0.8853, 0.4114, 0.1394], ["Mo", 0.3843, 0.0776, 0.0686], ["Te", 0.0501, 0.7455, 0.9985], ["Te", 0.0516, 0.7459, 0.1389], ["Mo", 0.2202, 0.2455, 0.0678], ["Te", 0.8822, 0.9091, 0.9985], ["Te", 0.8836, 0.9111, 0.1396], ["Mo", 0.3844, 0.5778, 0.0681], ["Te", 0.0501, 0.2437, 0.9994], ["Te", 0.0511, 0.2441, 0.136], ["Mo", 0.5493, 0.9116, 0.0684], ["Te", 0.2186, 0.5808, 0.9981], ["Te", 0.2186, 0.5819, 0.1368], ["Mo", 0.5508, 0.4121, 0.0691], ["Te", 0.2171, 0.0771, 0.9983], ["Te", 0.2177, 0.0785, 0.1385], ["Mo", 0.7176, 0.7449, 0.0695], ["Te", 0.3859, 0.4122, 0.9979], ["Te", 0.3838, 0.4119, 0.1388], ["Mo", 0.8811, 0.0746, 0.0685], ["Te", 0.5515, 0.7452, 0.9987], ["Te", 0.5492, 0.7445, 0.1388], ["Mo", 0.7189, 0.2452, 0.0688], ["Te", 0.3851, 0.9134, 0.9976], ["Te", 0.3845, 0.9125, 0.1393], ["Mo", 0.8847, 0.5778, 0.0691], ["Te", 0.5515, 0.2455, 0.9991], ["Te", 0.5513, 0.2446, 0.1387], ["Mo", 0.0494, 0.9117, 0.0688], ["Te", 0.7179, 0.5786, 0.9994], ["Te", 0.7181, 0.578, 0.1394], ["Mo", 0.0504, 0.4134, 0.0678], ["Te", 0.7168, 0.0779, 0.9982], ["Te", 0.7155, 0.0767, 0.1388], ["Mg", 0.5115, 0.2721, 0.581], ["Hf", 0.7699, 0.7421, 0.7119], ["O", 0.0284, 0.7692, 0.3207], ["O", 0.6742, 0.5054, 0.5733], ["O", 0.8183, 0.336, 0.6121], ["Hf", 0.8067, 0.8627, 0.5727], ["O", 0.6965, 0.0232, 0.8252], ["O", 0.9719, 0.9655, 0.7968], ["O", 0.8411, 0.4306, 0.5127], ["O", 0.9371, 0.4877, 0.6978], ["Hf", 0.267, 0.9524, 0.4627], ["O", 0.3622, 0.13, 0.4385], ["O", 0.2754, 0.8657, 0.5282], ["Mg", 0.4205, 0.7525, 0.2906], ["Mg", 0.9407, 0.5817, 0.3414], ["Hf", 0.8677, 0.0416, 0.8022], ["O", 0.1923, 0.9896, 0.7247], ["O", 0.1775, 0.8932, 0.3975], ["Hf", 0.6279, 0.723, 0.3297], ["O", 0.822, 0.8733, 0.3285], ["Mg", 0.0292, 0.193, 0.6097], ["O", 0.6813, 0.9614, 0.5972], ["Mg", 0.7474, 0.3088, 0.3333], ["Mg", 0.2643, 0.2164, 0.5532], ["O", 0.3448, 0.9978, 0.3219], ["Hf", 0.689, 0.1593, 0.7774], ["Mg", 0.4256, 0.3046, 0.46], ["Mg", 0.8138, 0.3704, 0.4427], ["O", 0.1238, 0.9381, 0.506], ["O", 0.8433, 0.3096, 0.8075], ["O", 0.1823, 0.3115, 0.5684], ["O", 0.0573, 0.3513, 0.7298], ["O", 0.6564, 0.9638, 0.3992], ["O", 0.4499, 0.9755, 0.4379], ["O", 0.5297, 0.7962, 0.6716], ["O", 0.2668, 0.78, 0.8682], ["O", 0.1161, 0.078, 0.3559], ["O", 0.1333, 0.6371, 0.5701], ["O", 0.6225, 0.7141, 0.5744], ["O", 0.7144, 0.5985, 0.4571], ["O", 0.9536, 0.3397, 0.429], ["Hf", 0.6442, 0.4724, 0.3925], ["Mg", 0.5135, 0.0232, 0.3501], ["O", 0.3257, 0.1397, 0.6016], ["O", 0.348, 0.922, 0.7679], ["Hf", 0.0007, 0.9987, 0.4898], ["O", 0.0637, 0.7244, 0.7878], ["Mg", 0.2457, 0.1175, 0.6684], ["O", 0.5858, 0.6076, 0.7149], ["O", 0.1285, 0.4805, 0.4997], ["O", 0.6927, 0.6048, 0.3382], ["Mg", 0.4844, 0.4117, 0.6907], ["Mg", 0.7785, 0.1506, 0.5676], ["Hf", 0.7739, 0.4713, 0.6373], ["O", 0.2421, 0.1926, 0.7956], ["Hf", 0.4156, 0.8844, 0.6983], ["O", 0.5303, 0.1673, 0.7799], ["O", 0.7687, 0.5707, 0.6983], ["Hf", 0.5687, 0.1517, 0.4681], ["O", 0.1123, 0.6176, 0.3654], ["Hf", 0.3507, 0.988, 0.5909], ["O", 0.0588, 0.4094, 0.6293], ["Hf", 0.1273, 0.4884, 0.4132], ["Mg", 0.1101, 0.5342, 0.2923], ["O", 0.5873, 0.3434, 0.6486], ["O", 0.8365, 0.1206, 0.737], ["Mg", 0.2519, 0.4489, 0.6192], ["O", 0.3921, 0.2274, 0.7154], ["Hf", 0.0761, 0.7646, 0.5519], ["Hf", 0.0227, 0.3761, 0.8113], ["O", 0.1336, 0.4045, 0.3427], ["O", 0.2438, 0.7092, 0.2751], ["Hf", 0.8041, 0.1265, 0.4232], ["O", 0.1431, 0.2002, 0.6739], ["O", 0.4, 0.8282, 0.3569], ["Mg", 0.104, 0.0933, 0.8443], ["O", 0.7988, 0.8636, 0.6559], ["O", 0.1513, 0.4145, 0.2496], ["O", 0.0612, 0.4086, 0.8864], ["O", 0.8816, 0.1328, 0.2517], ["O", 0.7161, 0.1391, 0.4941], ["O", 0.8604, 0.1413, 0.6401], ["O", 0.9227, 0.4233, 0.2995], ["Mg", 0.1197, 0.8312, 0.6856], ["O", 0.6639, 0.1225, 0.303], ["O", 0.3189, 0.6344, 0.4293], ["O", 0.4585, 0.4137, 0.4002], ["Hf", 0.5132, 0.7973, 0.5799], ["O", 0.9189, 0.59, 0.5904], ["O", 0.4342, 0.0411, 0.6662], ["O", 0.277, 0.5711, 0.6751], ["Mg", 0.3127, 0.6137, 0.5084], ["O", 0.425, 0.5372, 0.4994], ["O", 0.3925, 0.8509, 0.6159], ["O", 0.9729, 0.0325, 0.5669], ["O", 0.7323, 0.868, 0.7547], ["Hf", 0.7272, 0.9774, 0.6792], ["Hf", 0.4843, 0.8207, 0.4261], ["O", 0.478, 0.8038, 0.5047], ["O", 0.9378, 0.055, 0.881], ["O", 0.4404, 0.6033, 0.308], ["Mg", 0.5445, 0.2089, 0.6976], ["O", 0.5936, 0.3254, 0.3335], ["Mg", 0.2521, 0.6771, 0.6232], ["O", 0.1664, 0.8855, 0.6158], ["Mg", 0.5827, 0.872, 0.7867], ["Hf", 0.3351, 0.0962, 0.7738], ["O", 0.0437, 0.22, 0.8067], ["O", 0.8914, 0.768, 0.5529], ["Mg", 0.9678, 0.2851, 0.2955], ["O", 0.9662, 0.1317, 0.4522], ["Hf", 0.4292, 0.6214, 0.715], ["Mg", 0.7417, 0.7698, 0.4455], ["O", 0.3588, 0.6229, 0.582], ["O", 0.9281, 0.8705, 0.4268], ["O", 0.5944, 0.9894, 0.7286], ["Hf", 0.2218, 0.8096, 0.333], ["Hf", 0.9839, 0.8937, 0.3549], ["O", 0.342, 0.4363, 0.739], ["O", 0.8977, 0.1557, 0.3542], ["O", 0.4137, 0.7379, 0.7668], ["O", 0.6059, 0.8507, 0.288], ["O", 0.8077, 0.4672, 0.3852], ["O", 0.2, 0.3685, 0.4297], ["O", 0.1987, 0.9891, 0.8382], ["O", 0.9508, 0.2671, 0.5442], ["O", 0.4206, 0.4605, 0.6296], ["O", 0.4371, 0.3375, 0.5339], ["Hf", 0.5073, 0.5195, 0.5616], ["Mg", 0.7674, 0.0112, 0.3066], ["O", 0.6064, 0.3289, 0.4551], ["O", 0.4954, 0.1194, 0.5428], ["O", 0.1664, 0.1681, 0.4898], ["O", 0.7935, 0.8997, 0.4987], ["O", 0.9506, 0.7835, 0.7181], ["O", 0.2173, 0.7403, 0.6978], ["Mg", 0.4014, 0.5251, 0.4253], ["O", 0.9936, 0.6736, 0.4878], ["Hf", 0.8164, 0.581, 0.5156], ["Hf", 0.0952, 0.2935, 0.4977], ["O", 0.7197, 0.2436, 0.7072], ["Mg", 0.0596, 0.882, 0.7789], ["O", 0.1448, 0.5514, 0.7859], ["Mg", 0.2847, 0.4526, 0.3014], ["Hf", 0.2307, 0.7403, 0.7935], ["Mg", 0.0739, 0.2114, 0.3843], ["Hf", 0.9874, 0.4533, 0.5618], ["O", 0.693, 0.2029, 0.4012], ["Hf", 0.8982, 0.3014, 0.6808], ["Mg", 0.279, 0.0807, 0.3664], ["Mg", 0.924, 0.6117, 0.7392], ["Mg", 0.119, 0.5321, 0.7069], ["Hf", 0.1811, 0.2776, 0.7433], ["O", 0.5778, 0.7187, 0.4051], ["H", 0.6471, 0.1142, 0.2661], ["H", 0.1591, 0.4206, 0.2123], ["H", 0.5471, 0.3276, 0.3039], ["H", 0.9208, 0.1123, 0.2241], ["H", 0.2312, 0.7211, 0.8965], ["H", 0.2112, 0.933, 0.8607], ["H", 0.0012, 0.3916, 0.9139], ["H", 0.9329, 0.1143, 0.9041]]}, "definitions": "The barrier for holes is the channel's valence edge less the insulator's, and that for electrons is the insulator's conduction edge less the channel's. By our own rule, the glass's valence edge passes over one filled level for every 20 anions, which in oxides usually puts it 0.2 to 0.7 eV under the highest, and with nitrogen can put it further. Its conduction edge passes over up to as many empty levels that are spread over fewer than ten atoms.", "run_times": ["r²SCAN and HSE06 on the channel in our DFT code, 2 runs (3 to 12 atoms): 17 to 235 s each on 16 vCPUs (AMD EPYC, Intel Xeon).", "melt, quench and vibrations of the glass with PET-MAD, 6 runs (110 atoms): 1,648 to 2,528 s each on 4 vCPUs (AMD EPYC).", "r²SCAN relaxation of the glass in our DFT code, 6 runs (110 atoms): 123 to 495 s each on 16 vCPUs (AMD EPYC, Intel Xeon).", "levels of the glass in our DFT code, once with HSE06 and twice with dielectric-dependent PBE0, 6 runs (110 atoms): 381 to 506 s each on 16 vCPUs (AMD EPYC).", "melt and quench of the film with PET-MAD, 16 runs (162 atoms): 2,779 to 4,248 s each on 4 vCPUs (AMD EPYC).", "relaxation of the sheet on the film with PET-MAD and D3, 16 runs (198 atoms): 366 to 785 s each on 4 vCPUs (AMD EPYC, Intel Xeon).", "r²SCAN+rVV10 relaxation of the stack in our DFT code, 15 runs (198 atoms): 132 to 308 s each on 16 vCPUs (AMD EPYC, Intel Xeon).", "r²SCAN+rVV10 relaxation of the stack in our DFT code, with no result as it stopped with an error, 2 runs: 454 to 759 s each on 16 vCPUs (AMD EPYC, Intel Xeon)."]}